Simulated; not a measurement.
{"formula": "Mg3(PO4)2", "space_group": "P2_1/c", "property": "vacancy", "of": {"defect": "P vacancy", "charge": 0}, "method": {"name": "r²SCAN supercell, relaxed in a fixed cell", "program": "dft", "known_error": "In 25 pure metals the vacancy's energy was 0.3 eV from the measured one on average and up to 1.1 eV off, and five vacancies other than O's in compounds with a gap were 0.2 to 1.1 eV too low; no alloy or metallic compound was checked, and of magnetic compounds only two oxides, whose O vacancies were 0.3 and 0.9 eV too high."}, "notes": ["It is in a supercell of 104 atoms that repeats every 11.2 Å.", "In the compound the chemical potential of P is at most its element's, and wherever it is lower, the vacancy costs less by as much.", "Only the neutral defect was calculated, though in a crystal with a gap a charged one may cost less.", "The remaining notes are on the crystal's structure and ground state.", "The gap in r²SCAN is typically 20 to 30% too narrow, by our tests."], "values": {"formation_energy_with_its_atom_put_in_its_element_eV": 12.86, "the_same_with_no_atom_moved_eV": 16.47, "element_as": "black P (space group Cmce; measured enthalpies usually start from red P or else from white P, which lies higher)", "change_of_net_moment_muB": 1.0}, "structure": {"cell": {"a": 5.899, "b": 4.735, "c": 10.198, "beta": 90.6}, "sites": [["Mg", "2a", 0, 0, 0], ["Mg", "4e", 0.2614, 0.0121, 0.7228], ["P", "4e", 0.2444, 0.5756, 0.903], ["O", "4e", 0.033, 0.7306, 0.8384], ["O", "4e", 0.2249, 0.2454, 0.3957], ["O", "4e", 0.2437, 0.6876, 0.0445], ["O", "4e", 0.442, 0.6911, 0.8231]], "relaxed_in": "r²SCAN", "starting_structure": "a calculated one from the Materials Project"}, "ground_state": {"method": "r²SCAN", "program": "dft", "energy_above_hull_meV_per_atom": 0, "magnetic_order": "none"}, "notes_on_the_results": {"notes": ["Relaxing moves the nearest atoms: 4 O by between 1.14 Å inwards and 0.37 Å outwards. The distances that shorten by 0.4 Å or more, to under 3.6 Å, are 2 O–O from 2.55 to 1.38 Å, 1 Mg–O from 3.63 to 2.86 Å, 1 Mg–O from 4.10 to 3.01 Å, 1 Mg–O from 3.59 to 3.09 Å, 1 Mg–O from 4.58 to 3.16 Å, 1 Mg–O from 4.10 to 3.51 Å and 3 more, which may include new bonds.", "The crystal's gap in r²SCAN is 6.17 eV, and the vacancy leaves 4.0 electrons in it, about 0.5 eV above the valence band, and 1.0 electrons in it, about 1.3 eV above the valence band, and 1.0 electrons in it, about 1.6 eV above the valence band, and 1.0 empty states in it, about 2.7 eV above the valence band. Further empty levels lie down to about 0.2 eV under the conduction band, and further filled levels lie up to about 0.3 eV above the valence band.", "A learned potential (PET-OMat) gave DFT its first guess. It also pushed the atoms around this vacancy to look for other minima, and the lowest that it reached in that way led DFT to the form that counts. Such a search can miss a still lower one. Ten further starting structures for DFT had a new bond or two between the vacancy's anions, or one anion moved into the empty site. Those gave no clearly lower form. Also relaxed: the same site from a starting structure with bonded anions, 0.12 eV higher (its largest move is O's 1.65 Å, its shortest new contact is O–O at 1.41 Å and its highest filled level lies about 1.6 eV above the valence band); the same site from a starting structure with an anion in the empty site, 0.16 eV higher (its largest move is O's 1.55 Å, its shortest new contact is O–O at 1.37 Å and its highest filled level lies about 1.7 eV above the valence band); the same site from the undistorted crystal, 0.37 eV higher (its largest move is O's 1.60 Å, its shortest new contact is O–O at 1.35 Å and its highest filled level lies about 1.9 eV above the valence band); the same site from a starting structure with bonded anions, 0.64 eV higher; the same site from a starting structure with bonded anions, 0.92 eV higher; the same site from a starting structure with bonded anions, 1.17 eV higher; the same site from a starting structure with bonded anions, 1.40 eV higher; the same site from a starting structure with an anion in the empty site, 1.46 eV higher."]}, "run_times": {"this_property": ["The learned potential PET-OMat, relaxations of a supercell with a vacancy (103 atoms, 1 defect position): 85 s on 16 vCPUs (Intel Xeon).", "r²SCAN relaxation in a fixed cell, 25 runs (5 k-points): from 29 s (103 atoms, 8 steps) to 1.8 min (103 atoms, spin-polarised, 10 steps) on 16 vCPUs (Intel Xeon), summing to 31 min.", "r²SCAN single point, 25 runs: from 20 s (26 atoms, 64 k-points) to 2.0 min (103 atoms, 5 k-points, spin-polarised) on 16 vCPUs, summing to 23 min.", "r²SCAN single point (26 atoms, 20 k-points): 14 s on 4 vCPUs (Intel Xeon).", "Together these used 15 vCPU-hours.", "Its runs, timed or not, include those on the perfect crystal, but not any shared ones behind its element's energy."]}}